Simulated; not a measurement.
{"series": "Knocking atoms off bare 4H-SiC(11-20), along the normal", "what_changes": "the kicked atoms", "about": "These values are gathered from the members' own records, and the series may have further members that aren't given here. A pair of members is compared in the methods that have both. The methods disagree on it if two put it in opposite orders, each by more than any stated margin, and it's otherwise too close to tell if one is within that margin. Signs are counted likewise. A percentage is null where the mean size is within the margin. Agreement between methods doesn't show that they're right.", "quantities": [{"quantity": "the least kick that takes it off, in eV", "methods_and_checks": ["Molecular dynamics in r²SCAN in VASP, on few k-points, with each threshold found to within 3%. Where surfaces are compared, each has one site, chosen for its few bonds to the host, and beside a foreign atom if any is. It needn't be the easiest site. A group's atoms all get the same velocity, and the threshold for a recoil of just one of them could be quite different. A sample was searched again in other functionals. Three thresholds in r²SCAN were checked against electron-beam damage. A threshold's largest part is the energy to free an atom, which was checked by 24 elements' cohesive energies, without zero-point or spin–orbit terms. In r²SCAN those are a mean of 0.36 eV (6%) off, and the differences between elements 0.51 eV (25%), of which 94% have the right sign. The three thresholds meet the marks that were set beforehand, and those differences miss theirs, of 20%. Neither check has a surface of this sort, so it's unchecked."], "members": [{"member": "C from atom 104, with 3 bonds to Si", "r²SCAN": 10.7}, {"member": "C from atom 88, with 4 bonds to Si", "note": "It probably has to squeeze past another atom. After a weaker kick it comes back while moving fast sideways, and might then bounce off.", "r²SCAN": 17.3}, {"member": "Si from atom 96, with 3 bonds to C", "r²SCAN": 13.4}]}, {"quantity": "the frozen removal energy, in eV", "methods_and_checks": ["In VASP, on few k-points. The energy to take the kicked atoms far away with every atom frozen, theirs and the slab's, as single points on the r²SCAN structure. The slab and the free atoms are each neutral, and each the lowest that a few starting spins led to. The other methods start from r²SCAN's electronic states, and only rVV10 has long-range dispersion. Nothing relaxes, so it's more than a desorption energy. It can't be measured."], "members": [{"member": "C from atom 104, with 3 bonds to Si", "r²SCAN": 9.2, "r²SCAN+rVV10": 9.29, "PBEsol": 9.59, "RPBE": 8.66, "HSE06": 9.36}, {"member": "C from atom 88, with 4 bonds to Si", "r²SCAN": 11.81, "r²SCAN+rVV10": 11.95, "PBEsol": 12.0, "RPBE": 11.0, "HSE06": 12.1}, {"member": "Si from atom 96, with 3 bonds to C", "r²SCAN": 10.95, "r²SCAN+rVV10": 11.14, "PBEsol": 11.55, "RPBE": 10.21, "HSE06": 11.39}], "agreement": {"margin": 0.1, "all methods": {"on_each_member's_sign": {"agree": 3, "disagree": 0}, "on_each_pair's_order": {"agree": 3, "disagree": 0}}, "r²SCAN+rVV10 against r²SCAN": {"on_each_member's_sign": {"agree": 3, "disagree": 0}, "on_each_pair's_order": {"agree": 3, "disagree": 0}, "mean_difference": 0.14, "mean_absolute_difference_as_percent_of_the_mean_size": 1.3, "mean_absolute_difference_in_changes_between_members_as_percent_of_their_mean_size": 3.8}, "PBEsol against r²SCAN": {"on_each_member's_sign": {"agree": 3, "disagree": 0}, "on_each_pair's_order": {"agree": 3, "disagree": 0}, "mean_difference": 0.393, "mean_absolute_difference_as_percent_of_the_mean_size": 3.7, "mean_absolute_difference_in_changes_between_members_as_percent_of_their_mean_size": 15.7}, "RPBE against r²SCAN": {"on_each_member's_sign": {"agree": 3, "disagree": 0}, "on_each_pair's_order": {"agree": 3, "disagree": 0}, "mean_difference": -0.697, "mean_absolute_difference_as_percent_of_the_mean_size": 6.5, "mean_absolute_difference_in_changes_between_members_as_percent_of_their_mean_size": 10.3}, "HSE06 against r²SCAN": {"on_each_member's_sign": {"agree": 3, "disagree": 0}, "on_each_pair's_order": {"agree": 3, "disagree": 0}, "mean_difference": 0.297, "mean_absolute_difference_as_percent_of_the_mean_size": 2.8, "mean_absolute_difference_in_changes_between_members_as_percent_of_their_mean_size": 10.7}}}]}